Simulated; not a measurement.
{"formula": "PdCuAu", "space_group": "Cmcm", "property": "electric field gradients and quadrupole couplings", "method": {"name": "r²SCAN", "program": "our DFT code", "known_error": "These runs use's own PAW data, which differ from the ground state's."}, "notes": ["The gradients are for atoms at rest. Vzz is the tensor's principal value of largest size. A coupling is the size of eQVzz/h, for the isotope's tabulated quadrupole moment Q (Stone, IAEA, INDC(NDS)-0833, 2021).", "Spin–orbit coupling is left out, which can move the gradients at and beside Au. In our tests it moved some heavy elements' by next to nothing, and Bi's in Bi₂Se₃ by over half."], "caution": "Some of these results are doubtful; see the notes after them.", "values": {"sites": {"Pd": {"Vzz_1e21_V_per_m2": -2.24, "asymmetry": 0.14, "isotope": "105Pd", "quadrupole_coupling_size_MHz": 35.7, "highest_NQR_line_MHz": 10.7}, "Cu": {"Vzz_1e21_V_per_m2": 1.41, "asymmetry": 0.66, "isotope": "63Cu", "quadrupole_coupling_size_MHz": 7.51, "highest_NQR_line_MHz": 4.02}, "Au": {"Vzz_1e21_V_per_m2": -2.68, "asymmetry": 0.32, "Vzz_axis": "along a (towards a neighbouring Au)", "isotope": "197Au", "quadrupole_coupling_size_MHz": 35.5, "highest_NQR_line_MHz": 18.0}}}, "structure": {"cell": {"a": 2.765, "b": 15.675, "c": 4.083}, "sites": [["Pd", "4c", 0, 0.1057, 0.25], ["Cu", "4c", 0, 0.4596, 0.25], ["Au", "4c", 0, 0.2964, 0.25]], "relaxed_in": "r²SCAN", "starting_structure": "a calculated one from the Alexandria database"}, "ground_state": {"method": "r²SCAN", "program": "our DFT code", "energy_above_hull_meV_per_atom": 59, "magnetic_order": "none"}, "notes_on_the_results": {"notes": ["At Au, a coarser mesh of k-points changes the gradient by 7%.", "By Löwdin's projections in our DFT code, Au's d orbitals hold 9.75 electrons, and dxy + dx²−y² − (dxz + dyz)/2 − dz² is +0.02, with z along the axis of Vzz. These counts move charge from anions to cations, so they compare only between sites with like neighbours, and to about 0.03 electron. A positive imbalance makes Vzz more positive, but uneven p orbitals, which aren't counted, often outweigh it.", "The gradient at Pd is what is left of large parts that cancel. In our repeats of gradients over 0.3 × 10²¹ V/m² that passed our other checks, our DFT code's and VASP's sizes differed by over a quarter at 3 of 36 sites of Pd.", "The gradient at Au is less sure than the known error says. Those of linear gold(I) were 11 to 38% too small, and those of square-planar gold(III) up to 1.9 mm/s off, most of all where the measured one is near zero.", "At Pd and Cu, a coarser mesh of k-points may change the gradient by up to a quarter, or by 0.04 × 10²¹ V/m² where it is small.", "The remaining notes are on the crystal's structure and ground state.", "The crystal's relaxation began in space group P2_1/m with 6 atoms in the primitive cell, and ended within 0.03 Å of the higher symmetry of space group Cmcm."]}, "run_times": {"this_property": ["Our DFT code, r²SCAN single point with electric field gradients (6 atoms, 4,416 k-points): 22 s on 16 vCPUs (Intel Xeon).", "Our DFT code, r²SCAN single point with electric field gradients on a coarser k-mesh as a check (6 atoms, 2,184 k-points): 96 s on 4 vCPUs (Intel Xeon).", "Our DFT code, r²SCAN single point (6 atoms, 980 k-points): 64 s on 4 vCPUs (Intel Xeon).", "Together these used 17 vCPU-minutes."]}}